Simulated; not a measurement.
{"formula": "Ni3S", "space_group": "C2", "property": "plasma frequency and Fermi velocity", "method": {"name": "r²SCAN", "program": "The DFT code and BoltzTraP2 26.3.1", "known_error": "In our tests on 28 metals, its plasma frequencies missed the measured ones by 13% in the median and were mostly too high, most of all in the magnets Fe and FeSn, at 1.7 and 2.6 times the measured."}, "notes": ["BoltzTraP2 interpolated the bands from 1531 irreducible k-points. The sums over the Fermi surface are at 300 K, without spin–orbit coupling. The plasma frequency is Drude's, unscreened. All electrons are taken to have one mean free path λ, which isn't calculated. Correlations that make electrons heavier are left out.", "These are the figures of the magnetic order that is given, and can change much with that order."], "caution": "The crystal's structure or ground state is in some doubt; see the notes after the results.", "values": {"plasma_frequency_eV": 2.46, "rms_fermi_velocity_1e5_m_per_s": 1.89, "resistivity_times_mean_free_path_1e-16_ohm_m2": 17.6, "lowest_plasma_frequency_eV": 2.22, "highest_plasma_frequency_eV": 2.68, "resistivity_times_mean_free_path_along_best_axis_1e-16_ohm_m2": 15.9, "resistivity_times_mean_free_path_along_worst_axis_1e-16_ohm_m2": 21.8, "spin_polarisation_of_current_percent": 23}, "structure": {"cell": {"a": 7.258, "b": 4.097, "c": 6.403, "beta": 100.84}, "sites": [["Ni", "4c", 0.0323, 0, 0.1926], ["Ni", "4c", 0.1614, 0.5287, 0.9914], ["Ni", "4c", 0.184, 0.76, 0.5793], ["S", "4c", 0.1958, 0.2589, 0.7103]], "relaxed_in": "r²SCAN", "starting_structure": "a calculated one from the Alexandria database"}, "ground_state": {"method": "r²SCAN", "program": "dft", "energy_above_hull_meV_per_atom": 120, "magnetic_order": "ferromagnetic", "kind_of_order_is_decided_in_this_method": false}, "notes_on_the_results": {"notes": ["The plasma frequency is 2.68 eV at 9° from the normal to the bc plane, 2.46 along b and 2.22 at 9° from c, with a root mean square of 2.46.", "The resistivity times λ is 15.9 × 10⁻¹⁶ Ω m² along b, 16.2 at 11° from the normal to the bc plane and 21.8 at 11° from c, with a harmonic mean of 17.6.", "The mean plasma frequency is 1.93 eV for the majority spin and 1.53 eV for the minority spin, which add in squares. In these sums the two spins have 0.26 and 0.49 states per eV and atom, with root-mean-square velocities of 2.51 and 1.46 × 10⁵ m/s. With one relaxation time, the current's spin polarisation is 23%, in favour of the majority spin.", "The remaining notes are on the crystal's structure and ground state.", "The magnetic order is undecided, since the lowest states are too close to rank with confidence. DFT often gives a metal weak moments that the real one lacks, so this one's may not be real."]}, "run_times": {"this_property": ["r²SCAN single point with band energies, 7 runs (8 atoms, 960 k-points, spin-polarised): from 64 s to 99 s (both of those: bands at 510 k-points) on 16 vCPUs (Intel Xeon), summing to 8.6 min.", "BoltzTraP2, band interpolation and Boltzmann transport, 3 runs (8 atoms, 13 bands): from 13 s (204 irreducible k-points) to 17 s (1,531 irreducible k-points) on 4 vCPUs (AMD EPYC), summing to 44 s.", "Together these used 2.3 vCPU-hours."]}}